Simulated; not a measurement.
{"formula": "Pd7InSi2", "space_group": "I4/mmm", "property": "relaxed structure and formation energy", "method": {"name": "r²SCAN", "program": "dft", "known_error": "On alloys and other crystals with few anions or none in our tests, it missed measured formation enthalpies by 0.05 eV per atom and volumes by 1.5% on average. Its competing phases and elements may have used any of our builds. Put on one zero, their energies agreed within 0.13 meV per atom in nine of ten, but about one magnetic run in fifty ended in another state."}, "notes": ["A learned potential took the relaxation's first steps, and DFT finished it. No distortion of lower symmetry was looked for, except any that an order of spins or orbitals brings, so the crystal may be unstable against one.", "The hull is built from a list of measured and predicted phases of these elements, in the same method. Most of those were relaxed by a learned potential and then loosely by DFT, which in a few left the potential's cell as it was.", "In our tests the cohesive energies of 22 transition metals missed by 0.4 eV per atom on average, and a compound carries its elements' errors in proportion.", "The states at the Fermi level are averaged over about 0.1 eV.", "A label such as Pd1 counts that element's sites, in the structure's order.", "The formation energy is relative to fcc Pd (ferromagnetic in r²SCAN, unlike the real metal; the moments lower that metal by about 10 meV per Pd atom), tetragonal In and diamond Si.", "Our list of phases has no other structure of this formula, so none was compared."], "values": {"formation_energy_eV_per_atom": -0.633, "energy_above_hull_meV_per_atom": 1, "cohesive_energy_eV_per_atom": 4.68, "band_gap_eV": 0.0, "states_at_fermi_level_per_eV_per_atom": 0.29, "unenhanced_sommerfeld_coefficient_mJ_per_K2_per_mol_of_atoms": 0.68, "density_g_per_cm3": 9.79, "volume_Å3_per_atom": 15.54, "magnetic_order": "none", "dimensions_of_bonding": 3, "is_polar": false, "nearest_neighbours_Å": {"Pd–Si": 2.41, "Pd–In": 2.81}, "neighbours": {"Pd1": "4 In at 2.81 Å and 8 Pd at 2.87 Å [cuboctahedron]", "Pd2": "4 Si at 2.48 Å and 6 Pd (4 at 2.81 and 2 at 2.83 Å)", "Pd3": "2 Si at 2.41 Å (112° apart), 7 Pd (4 at 2.81, 1 at 2.83 and 2 at 2.87 Å) and 2 In at 2.87 Å", "In": "12 Pd (4 at 2.81 and 8 at 2.87 Å) [cuboctahedron]", "Si": "8 Pd (4 at 2.41 and 4 at 2.48 Å) [cube]"}, "shortest_distances_of_other_pairs_Å": {"In–In": 3.98, "Si–Si": 3.98}, "lowest_mixture_of_other_formulas": [{"formula": "Pd5InSi", "space_group": "P4/mmm", "share_of_atoms": 0.7, "formation_energy_eV_per_atom": -0.613, "structure_is_by_analogy": true}, {"formula": "Pd2Si", "space_group": "P-62m", "share_of_atoms": 0.3, "formation_energy_eV_per_atom": -0.683, "structure_is_from": "the Materials Project"}], "energy_above_that_mixture_meV_per_atom": 1}, "structure": {"cell": {"a": 3.981, "c": 19.609}, "sites": [["Pd", "2a", 0, 0, 0], ["Pd", "4d", 0, 0.5, 0.25], ["Pd", "8g", 0, 0.5, 0.1055], ["In", "2b", 0, 0, 0.5], ["Si", "4e", 0, 0, 0.1744]], "relaxed_in": "r²SCAN", "before_relaxation": {"source": "a calculated one from the Alexandria database", "space_group": "I4/mmm", "cell": {"a": 4.017, "c": 19.794}, "sites": [["Pd", "2a", 0, 0, 0], ["Pd", "4d", 0, 0.5, 0.25], ["Pd", "8g", 0, 0.5, 0.1056], ["In", "2b", 0, 0, 0.5], ["Si", "4e", 0, 0, 0.1747]]}}, "notes_on_the_results": {"notes": ["The relaxed crystal is itself among the listed phases, one from Alexandria.", "No lower state came from starting with parallel spins."]}, "run_times": {"relaxation_and_ground_state": ["The learned potential PET-MAD, first guess at the structure, which DFT may not use (10 atoms): 13 s on 4 vCPUs (AMD EPYC).", "r²SCAN single point, 5 runs (10 atoms): from 10 s (64 k-points, spin-polarised) to 22 s (243 k-points, spin-polarised, light settings) on 4 vCPUs, summing to 76 s.", "r²SCAN relaxation (10 atoms, 256 k-points, 4 steps): 16 s on 4 vCPUs (AMD EPYC).", "r²SCAN single point with band energies (10 atoms, 288 k-points, bands at 157 k-points): 10 s on 16 vCPUs (AMD EPYC).", "Together these used 9.7 vCPU-minutes."]}}